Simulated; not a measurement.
{"formula": "Ba2Ru2P2N", "space_group": "C2/m", "property": "relaxed structure and formation energy", "method": {"name": "r²SCAN", "program": "dft", "known_error": "On compounds other than oxides and halides in our tests, it missed measured formation enthalpies by 0.06 eV per atom and volumes by 1.6% on average. Its competing phases and elements may have used any of our builds. Put on one zero, their energies agreed within 0.13 meV per atom in nine of ten, but about one magnetic run in fifty ended in another state."}, "notes": ["A learned potential took the relaxation's first steps, and DFT finished it. No distortion of lower symmetry was looked for, except any that an order of spins or orbitals brings, so the crystal may be unstable against one.", "The hull is built from a list of measured and predicted phases of these elements, in the same method. Most of those were relaxed by a learned potential and then loosely by DFT, which in a few left the potential's cell as it was.", "In our tests the cohesive energies of 22 transition metals missed by 0.4 eV per atom on average, and a compound carries its elements' errors in proportion.", "The states at the Fermi level are averaged over about 0.1 eV.", "The formation energy is relative to bcc Ba, hcp Ru, black P (measured enthalpies usually start from red P or else from white P, which lies higher) and N₂ molecules.", "Our list of phases has no other structure of this formula, so none was compared."], "values": {"formation_energy_eV_per_atom": -0.91, "energy_above_hull_meV_per_atom": 88, "cohesive_energy_eV_per_atom": 4.94, "band_gap_eV": 0.0, "states_at_fermi_level_per_eV_per_atom": 0.41, "unenhanced_sommerfeld_coefficient_mJ_per_K2_per_mol_of_atoms": 0.97, "density_g_per_cm3": 6.4, "volume_Å3_per_atom": 20.5, "magnetic_order": "none", "dimensions_of_bonding": 3, "is_polar": false, "nearest_neighbours_Å": {"Ru–N": 1.91, "Ru–P": 2.32, "Ba–N": 2.89}, "neighbours": {"Ba": "2 N at 2.89 Å, 5 P (1 at 3.12, 2 at 3.39 and 2 at 3.41 Å) and 2 Ru at 3.37 Å [1 more P at 3.99 Å]", "Ru": "1 N at 1.91 Å, 3 P (1 at 2.32 and 2 at 2.35 Å) and 2 Ru at 2.93 Å [RuNP₃ tetrahedron, angles 102 to 116°]", "P": "3 Ru (1 at 2.32 and 2 at 2.35 Å) and 5 Ba (1 at 3.12, 2 at 3.39 and 2 at 3.41 Å)", "N": "2 Ru at 1.91 Å (180° apart) and 4 Ba at 2.89 Å"}, "shortest_distances_of_other_pairs_Å": {"Ba–Ba": 3.65}, "lowest_mixture_of_other_formulas": [{"formula": "BaRu2P2", "space_group": "I4/mmm", "share_of_atoms": 0.476, "formation_energy_eV_per_atom": -1.083, "structure_is_from": "the Materials Project"}, {"formula": "BaRuP", "space_group": "P4/nmm", "share_of_atoms": 0.214, "formation_energy_eV_per_atom": -0.985, "structure_is_from": "OQMD"}, {"formula": "Ba3RuN3", "space_group": "P6_3/m", "share_of_atoms": 0.167, "formation_energy_eV_per_atom": -0.677, "structure_is_from": "the Materials Project"}, {"formula": "Ba2PN3", "space_group": "P-1", "share_of_atoms": 0.143, "formation_energy_eV_per_atom": -1.112, "structure_is_by_analogy": true}], "energy_above_that_mixture_meV_per_atom": 88}, "structure": {"cell": {"a": 11.544, "b": 3.962, "c": 7.48, "beta": 122.98}, "sites": [["Ba", "4i", 0.4368, 0, 0.677], ["Ru", "4i", 0.1833, 0, 0.0596], ["P", "4i", 0.2015, 0, 0.765], ["N", "2a", 0, 0, 0]], "relaxed_in": "r²SCAN", "before_relaxation": {"source": "a calculated one from the Alexandria database", "space_group": "C2/m", "cell": {"a": 11.588, "b": 4.002, "c": 7.529, "beta": 123.06}, "sites": [["Ba", "4i", 0.4368, 0, 0.6769], ["Ru", "4i", 0.184, 0, 0.0612], ["P", "4i", 0.1997, 0, 0.7632], ["N", "2a", 0, 0, 0]]}}, "notes_on_the_results": {"notes": ["Through its 5 P and 2 N, Ba shares faces with 3 Ba, edges with 5 Ba and 6 Ru, and corners with 6 Ba and 7 Ru. Through its 3 P and 1 N, Ru shares edges with 6 Ba and 2 Ru, and corners with 7 Ba and 3 Ru (Ru–N/P–Ru 115 to 180°).", "No lower state came from starting with parallel or opposed spins."]}, "run_times": {"relaxation_and_ground_state": ["The learned potential PET-MAD, first guess at the structure, which DFT may not use (7 atoms): 12 s on 4 vCPUs (AMD EPYC).", "r²SCAN single point, 9 runs (7 atoms): from 8 s (240 k-points, light settings) to 28 s (225 k-points, spin-polarised, light settings) on 4 vCPUs, summing to 2.0 min.", "r²SCAN single point, 5 runs: from 4 s (14 atoms, 120 k-points, spin-polarised, light settings) to 15 s (14 atoms, 144 k-points, spin-polarised, light settings) on 16 vCPUs (AMD EPYC), summing to 45 s.", "r²SCAN relaxation (7 atoms, 288 k-points, 6 steps): 10 s on 16 vCPUs (AMD EPYC).", "r²SCAN single point with band energies (7 atoms, 320 k-points, bands at 432 k-points): 13 s on 16 vCPUs (Intel Xeon).", "Together these used 27 vCPU-minutes."]}}